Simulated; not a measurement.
{"formula": "Ba2YGaTe5", "space_group": "Cmc2_1", "property": "the band gap in LAK, TASK, mTASK or HLE17, semilocal stand-ins for a hybrid", "method": {"name": "a meta-GGA made for gaps, starting from the crystal as relaxed in r²SCAN+rVV10", "program": "VASP 6.6.1", "settings": {"functional": "HLE17"}, "run_in": "HLE17", "in_general": "Each meta-GGA is self-consistent on the ground state's structure and magnetic order, without spin–orbit coupling. Against measured gaps, our mean signed errors for s–p semiconductors and for insulators over 4.5 eV were: TASK +0.1 and −0.5 eV, mTASK +0.4 and +0.5, LAK −0.2 and −2.4, HLE17 −0.3 and −1.7, and r²SCAN −0.6 and −2.5. All were low for oxides with empty d shells, and TASK averaged −0.7 in oxides and fluorides. VASP gives the levels, and our own scripts find the band edges. Any check in GPAW calls Libxc through a wrapper of our own for LAK and HLE17, and makes some of its PAW files afresh.", "caveats": ["HLE17's authors scaled its exchange and correlation empirically, partly to match semiconductors' measured band gaps, and this crystal may have been among those used."]}, "structure": {"cell": {"a": 4.467, "b": 20.16, "c": 14.149}, "sites": [["Ba", "4a", 0, 0.1215, 0], ["Ba", "4a", 0, 0.1268, 0.3612], ["Y", "4a", 0, 0.204, 0.6625], ["Ga", "4a", 0, 0.4405, 0.2609], ["Te", "4a", 0, 0.0439, 0.653], ["Te", "4a", 0, 0.2969, 0.0175], ["Te", "4a", 0, 0.3126, 0.3168], ["Te", "4a", 0, 0.3518, 0.6795], ["Te", "4a", 0, 0.4984, 0.9207]], "relaxed_in": "r²SCAN+rVV10", "starting_structure": "a measured one from the Crystallography Open Database"}, "values": {"band_gap_in_HLE17_in_eV": 0.79, "excess_of_the_least_direct_gap_over_the_band_gap_in_HLE17_in_eV": 0}, "notes_on_the_results": {"notes": ["Band gap in HLE17, by VASP, on the structure that r²SCAN+rVV10 gave: 0.79 eV, direct, at Γ.", "Band gap in r²SCAN+rVV10 itself, by our DFT code in the ground state: 0.70 eV, direct, at Γ."]}, "run_times": {"this_calculation": ["VASP, HLE17 ground state and band-edge search (18 atoms, 40 k-points): 12 min on 16 vCPUs (AMD EPYC)."]}}